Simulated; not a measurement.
{"formula": "Gd2O3", "space_group": "P-3m1", "property": "core-level shift in X-ray photoemission", "of": {"line": "O 1s", "reference": "IrO₂, in space group 136"}, "method": {"name": "r²SCAN without spin–orbit coupling, with a core electron taken out of one atom in a supercell of 60 atoms, and the valence electrons relaxed (ΔSCF). Our own script subtracts the reference crystal's result", "program": "VASP 6.6.1, with our DFT code and pydefect 0.10.1 for a charged supercell's images", "known_error": "Our only tests on magnets were ten lines of Fe, Co, Ni, NiO, Co₃Sn₂S₂, CuBi₂O₄ and VN (to which r²SCAN gives moments), of which divalent Cu's lay 1.5 eV below the measured one, and the others from 0.7 below to 0.4 above, while in ionic oxides without moments most lines were about 1 eV too high."}, "notes": ["The spins were started in the crystal's antiferromagnetic order. The reference, IrO₂, is calculated with no moments allowed, so any shift includes what the moments themselves do.", "The hole leaves the supercell charged. The screening part includes a correction of +0.42 eV for its periodic images, with the electrons' permittivity of 4.9 to 5.1 that our DFT code gives in PBEsol.", "Counted from the valence band's top, as the known error's measurements of such crystals are too, a shift tells as much of that top as of the atom's charge. Counted from the Fermi level, as most spectra are, the line would lie higher by up to that top's real distance from the conduction band. The top is r²SCAN's, whose error differs between kinds of state, so a small shift between two crystals with unlike tops may be the functional's.", "The f states of Gd are treated as ordinary bands, without spin–orbit coupling or a correction for their correlation. If they lie at the valence band's top, the energy, which is counted from there, is less sure than usual.", "The sites of O are numbered as the structure lists them, and a value without a site is the mean over its atoms.", "A positive shift is a higher binding energy than the reference's. The initial-state part is from the level's depth in the ground state, and the screening part is positive where the hole is screened less well than in the reference. Satellites, vibrations and surfaces are left out.", "The level's depth is from the crystal's own cell, and the screening part from two runs of the supercell with the same settings, with the hole and without. There the hole's atom is a species of its own, and the others may have softer PAW files.", "The reference was calculated at its measured structure.", "The remaining notes are on the crystal's structure and ground state.", "A real form can lie above another if it is made at high pressure or temperature. DFT can also misrank two forms, as r²SCAN puts rutile above anatase, and hcp Co above bcc.", "The gap in r²SCAN is typically 20 to 30% too narrow, by our tests.", "r²SCAN can choose the wrong magnetic order, or give one to a crystal that really has none."], "caution": "The crystal's structure or ground state is in some doubt; see the notes after the results.", "values": {"binding_energy_from_the_valence_band_top_eV": 527.54, "binding_energy_shift_eV": -2.46, "initial_state_part_eV": -3.8, "screening_part_eV": 1.34, "binding_energy_from_the_valence_band_top_by_site_eV": {"O1": 527.38, "O2": 527.62}, "binding_energy_shift_by_site_eV": {"O1": -2.62, "O2": -2.38}, "initial_state_part_by_site_eV": {"O1": -3.77, "O2": -3.81}, "screening_part_by_site_eV": {"O1": 1.15, "O2": 1.43}, "counted_from": "the valence band's top", "reference_counted_from": "the Fermi level"}, "structure": {"cell": {"a": 3.726, "c": 5.902}, "sites": [["Gd", "2d", "1/3", "2/3", 0.2481], ["O", "1a", 0, 0, 0], ["O", "2d", "1/3", "2/3", 0.6457]], "relaxed_in": "r²SCAN", "starting_structure": "a calculated one from the Materials Project"}, "ground_state": {"method": "r²SCAN", "program": "our DFT code", "energy_above_hull_meV_per_atom": 30, "magnetic_order": "antiferromagnetic"}, "notes_on_the_results": {"notes": ["The remaining notes are on the crystal's structure and ground state.", "The crystal lies 30 meV per atom above another structure of this formula, a measured one (COD 4004084) in space group Ia-3."]}, "run_times": {"this_property": ["Our DFT code, PBEsol DFPT permittivity and Born charges with their ground state (10 atoms, 60 k-points, 240-point k-mesh for the field's response in a reduced basis, spin-polarised): 2.5 min on 16 vCPUs (AMD EPYC).", "pydefect, image-charge correction: 1 s on 4 vCPUs (AMD EPYC).", "Its runs, timed or not, include those on its reference."]}}